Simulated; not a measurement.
{"formula": "AgCrZrS4", "space_group": "Imma", "property": "band gap and magnetic moments under pressure", "method": {"name": "r²SCAN, from cells of slightly less and more volume with the shape and atoms relaxed, at 0 K", "program": "dft", "known_error": "In our tests of r²SCAN on nine mostly stiff crystals without moments, the gap's dE/d ln V was on average 1.0 eV from the measured one and its dE/dP 7 meV per GPa, though a soft crystal's error per GPa can be many times that, and those tests say nothing of a magnet's slopes."}, "notes": ["The remaining notes are on the crystal's structure and ground state.", "r²SCAN can choose the wrong magnetic order, or give one to a crystal that really has none."], "caution": "The crystal's structure or ground state is in some doubt; see the notes after the results.", "values": {"gap_slope_with_pressure_meV_per_GPa": -28.5, "gap_slope_with_log_volume_eV": 2.24, "least_direct_gap_slope_with_log_volume_eV": 2.24, "log_moment_slope_with_log_volume": 0.42, "hydrostatic_bulk_modulus_GPa": 78.7}, "structure": {"cell": {"a": 7.366, "b": 7.526, "c": 10.395}, "sites": [["Ag", "4e", 0, 0.25, 0.6388], ["Cr", "4c", 0.25, 0.25, 0.25], ["Zr", "4a", 0, 0, 0], ["S", "8h", 0, 0.0364, 0.2455], ["S", "8i", 0.2371, 0.25, 0.0138]], "relaxed_in": "r²SCAN", "starting_structure": "a calculated one from the Materials Project"}, "ground_state": {"method": "r²SCAN", "program": "dft", "energy_above_hull_meV_per_atom": 6, "band_gap_eV": 0.88, "magnetic_order": "antiferromagnetic"}, "notes_on_the_results": {"notes": ["With 2% less and more volume (steps of 0.02 in ln V), and the shape and atoms relaxed, in the same magnetic order, the pressure changes by +1.64 and −1.50 GPa, which is a bulk modulus of 78.7 GPa. Each 1% of volume changes a by 0.35%, b by 0.22% and c by 0.43%.", "The r²SCAN gap changes by −46 meV when squeezed and by +44 meV when stretched, so dE/d ln V is 2.24 eV and dE/dP is −28.5 meV per GPa.", "The gap stays direct, so the least direct gap has nearly the same slope.", "The integral of the spin density's size, which is 0.50 μB per atom, changes by −0.82% when squeezed and by +0.84% when stretched, so d ln m/d ln V is 0.42.", "The remaining notes are on the crystal's structure and ground state.", "Learned potentials relaxed some other structures of this formula and put them higher, and DFT didn't calculate them, so one may still be lower.", "Without a U, the gap in r²SCAN of a compound with moments on an open d shell can be several times too narrow."]}, "run_times": {"this_property": ["r²SCAN relaxation in a fixed cell, 8 runs (28 atoms, 72 k-points, spin-polarised): from 38 s (2 steps) to 72 s (4 steps) on 16 vCPUs (AMD EPYC), summing to 7.5 min.", "r²SCAN single point with band energies, 3 runs (28 atoms, 72 k-points, bands at 33 k-points, spin-polarised): 39 to 42 s each on 16 vCPUs (AMD EPYC), summing to 2.0 min.", "Together these used 2.5 vCPU-hours."]}}